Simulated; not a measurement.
{"formula": "Sc5Ga2Sb", "space_group": "I4/mcm", "property": "electric field gradients and quadrupole couplings", "method": {"name": "r²SCAN", "program": "dft", "known_error": "In our tests on 74 crystals, none a known magnet or with a U, 83 quadrupole couplings lay typically 10% from the measured ones, but small ones can be far off, and in four salts with nearly degenerate d orbitals Fe's Mössbauer splittings were mostly 1.6 to 3 times too large."}, "notes": ["The gradients are for atoms at rest. Vzz is the tensor's principal value of largest size. A coupling is the size of eQVzz/h, for the isotope's tabulated quadrupole moment Q (Stone, IAEA, INDC(NDS)-0833, 2021). A site's number counts its element's sites in the structure's order.", "Spin–orbit coupling is left out, which can move the gradients at and beside Sb. In our tests it moved some heavy elements' by next to nothing, and Bi's in Bi₂Se₃ by over half.", "The gradients are those of the magnetic state, whose order, uneven filling of the orbitals or slight distortion can give a site a gradient or an asymmetry that the structure's symmetry forbids. Where it makes a site's atoms differ, the largest is given. An NQR line leaves out the hyperfine field of that order, which would split it."], "caution": "Some of these results are doubtful; see the notes after them.", "structure": {"cell": {"a": 7.339, "c": 12.759}, "sites": [["Sc", "4c", 0, 0, 0], ["Sc", "16l", 0.161, 0.661, 0.1447], ["Ga", "8h", 0.368, 0.868, 0], ["Sb", "4a", 0, 0, 0.25]], "relaxed_in": "r²SCAN", "starting_structure": "a calculated one from the Alexandria database"}, "values": {"sites": {"Sc1": {"Vzz_1e21_V_per_m2": 6.43, "asymmetry": 0.0, "isotope": "45Sc", "quadrupole_coupling_size_MHz": 34.2, "highest_NQR_line_MHz": 7.33}, "Sc2": {"Vzz_1e21_V_per_m2": 1.34, "asymmetry": 0.49, "isotope": "45Sc", "quadrupole_coupling_size_MHz": 7.11, "highest_NQR_line_MHz": 1.49}, "Ga": {"Vzz_1e21_V_per_m2": 4.91, "asymmetry": 0.69, "isotope": "69Ga", "quadrupole_coupling_size_MHz": 20.3, "highest_NQR_line_MHz": 10.9}, "Sb": {"Vzz_1e21_V_per_m2": 2.62, "asymmetry": 0.0, "Vzz_axis": "along c (towards a neighbouring Sc)", "isotope": "121Sb", "quadrupole_coupling_size_MHz": 34.4, "highest_NQR_line_MHz": 10.3}}}, "ground_state": {"method": "r²SCAN", "program": "dft", "energy_above_hull_meV_per_atom": 9, "magnetic_order": "ferromagnetic"}, "notes_on_the_results": {"notes": ["By Löwdin's projections, Sb's p orbital along the axis of Vzz holds 1.35 electrons, and the two across it 1.36 each on average. These counts move charge from anions to cations, so they compare only between sites with like neighbours, and to about 0.03 electron. In our tests an imbalance of under 0.2 electron followed the gradient poorly.", "At Sc1, Sc2 and Ga, a coarser mesh of k-points may change the gradient by up to a quarter, or by 0.04 × 10²¹ V/m² where it is small.", "The remaining notes are on the crystal's structure and ground state.", "DFT often gives a metal weak moments that the real one lacks, so this one's may not be real."]}, "run_times": {"this_property": ["r²SCAN single point with electric field gradients, 2 runs (16 atoms, spin-polarised): 31 s (245 k-points) and 59 s (600 k-points) on 16 vCPUs (AMD EPYC).", "r²SCAN single point (16 atoms, 256 k-points, spin-polarised): 43 s on 16 vCPUs (AMD EPYC).", "Together these used 35 vCPU-minutes."]}}